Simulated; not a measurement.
{"formula": "KCuCl2F", "space_group": "I4/mcm", "property": "magnetic ground state among collinear orders", "method": {"name": "r²SCAN", "program": "dft", "known_error": "On insulators without a U in our tests, it told rightly whether a magnet has a net moment or is an antiferromagnet in 124 of 135, missed measured ordered moments by 0.4 μB on average, and gave an order to 9 of 22 that really have none. Its competing phases and elements may have used any of our builds. Put on one zero, their energies agreed within 0.13 meV per atom in nine of ten, but about one magnetic run in fifty ended in another state."}, "notes": ["The moments are spins alone, and a site's is that within a sphere whose radius is about 0.4 of its atom's shortest bond."], "caution": "Some of these results are doubtful; see the notes after them.", "structure": {"cell": {"a": 7.227, "c": 7.713}, "sites": [["K", "4a", 0, 0, 0.25], ["Cu", "4d", 0, 0.5, 0], ["Cl", "8h", 0.2211, 0.7211, 0], ["F", "4b", 0, 0.5, 0.25]], "relaxed_in": "r²SCAN", "starting_structure": "a calculated one, made by putting other elements into a structure from the Materials Project or the Crystallography Open Database and relaxing it with the learned potential PET-OMat"}, "values": {"magnetic_order": "antiferromagnetic", "kind_of_order_is_decided_in_this_method": true, "net_moment_μB_per_formula_unit": 0.0, "site_moments_μB": {"Cu": [0.61, -0.61], "Cl": [0.06, -0.06]}, "list_of_orders": [{"order": "the ground state's order (spins opposed in all of the Cu–Cu pairs at 3.87 Å, none at 5.10 Å and none at 7.21 Å)", "energy_meV_per_magnetic_atom": -108}, {"order": "spins opposed in all of the Cu–Cu pairs at 3.87 Å, all at 5.10 Å and none at 7.21 Å", "energy_meV_per_magnetic_atom": -89}, {"order": "spins opposed in half of the Cu–Cu pairs at 3.87 Å, half at 5.10 Å and half at 7.21 Å", "energy_meV_per_magnetic_atom": -55}, {"order": "spins opposed in half of the Cu–Cu pairs at 3.87 Å, half at 5.10 Å and all at 7.21 Å", "energy_meV_per_magnetic_atom": -55}, {"order": "parallel spins", "energy_meV_per_magnetic_atom": 0}]}, "ground_state": {"method": "r²SCAN", "program": "dft", "energy_above_hull_meV_per_atom": 21}, "notes_on_the_results": {"notes": ["By their coarse meshes of k-points, the list's energies can be several meV off.", "Spins are opposed in all of the Cu–Cu pairs at 3.86 Å and in none at 5.11 Å. The spins form alternating (001) layers, 3.9 Å apart. The pairs that Cl or F bridges at over 140° are Cu–F–Cu at 3.86 Å (180°), all opposed; and Cu–Cl–Cu at 5.11 Å (180°), all parallel.", "This is the lowest state found from eight collinear starts. The list's distances and energies, per Cu, are from rougher runs with fewer k-points, on the structure relaxed from parallel spins. With the two compared states relaxed and with the full k-points, this state lies 111 meV per Cu below parallel spins. The list leaves out further states, from −2.0 up. In the list, the state at 0 is a metal.", "Without a U, the gap in r²SCAN of a compound with moments on an open d shell can be several times too narrow."]}}